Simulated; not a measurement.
{"formula": "Cu3O3F", "space_group": "P-1", "property": "refractive index and optical absorption", "method": {"name": "r²SCAN by independent particles, moved to HSE06's gap, without excitons, local fields, phonons or spin–orbit coupling", "program": "dft", "known_error": "We have no test on magnets, and in our tests on 54 other crystals with direct gaps over 1.2 eV, it missed the refractive index measured below the gap by 3% on average."}, "notes": ["HSE06 can hold up moments and open a false gap in a compound of more than divalent copper that is really a metal.", "The onsets share the error of HSE06's gap. In our tests on nine magnetic oxides of copper, HSE06's gap was always wider than the measured one, by 1.4 eV on average.", "The remaining notes are on the crystal's structure and ground state.", "A non-collinear magnetic order, of which none was calculated, may be lower.", "r²SCAN can choose the wrong magnetic order, or give one to a crystal that really has none."], "caution": "Some of these results are doubtful; see the notes after them.", "structure": {"cell": {"a": 5.218, "b": 5.339, "c": 5.957, "alpha": 65.58, "beta": 76, "gamma": 87.61}, "sites": [["Cu", "2i", 0.0577, 0.2408, 0.0027], ["Cu", "2i", 0.1381, 0.7401, 0.4805], ["Cu", "2i", 0.4358, 0.3416, 0.2694], ["O", "2i", 0.1115, 0.5561, 0.2702], ["O", "2i", 0.2759, 0.068, 0.2206], ["O", "2i", 0.2347, 0.8299, 0.7179], ["F", "2i", 0.3808, 0.3499, 0.7297]], "relaxed_in": "r²SCAN", "starting_structure": "a calculated one from the Alexandria database"}, "values": {"refractive_index_at_long_wavelengths": 3.27, "electronic_permittivity": 10.7, "refractive_index_at_589_nm": 3.23, "refractive_index_at_589_nm_by_polarisation": {"at 43° from b": 2.44, "at 33° from a": 3.35, "at 56° from b": 3.88}, "birefringence_at_long_wavelengths": 0.474, "birefringence_at_589_nm": 1.444, "abbe_number": null, "onset_of_direct_absorption_at_1_per_μm_eV": 1.49, "onset_above_band_gap_eV": 0.1, "onset_of_direct_absorption_at_10_per_μm_eV": 1.5, "direct_absorption_at_589_nm_per_μm": 41, "efficiency_of_an_ideal_solar_cell_0.5_μm_thick_by_direct_absorption_percent": 29.4}, "ground_state": {"method": "r²SCAN", "program": "dft", "energy_above_hull_meV_per_atom": 108, "magnetic_order": "antiferromagnetic"}, "notes_on_the_results": {"notes": ["Every transition is moved up by 1.28 eV, which makes the least direct gap 1.49 eV, as in HSE06. The band gap in HSE06 is 1.38 eV, and without phonons nothing is absorbed between the two.", "The transition across r²SCAN's least direct gap is weak: its Kane energy 2|p|²/m is 0.09 eV, as a mean over polarisations. No transition at that point up to 3.0 eV higher has a mean Kane energy of 1 eV. But absorption is strong just above that gap, so the transition across the least direct gap doesn't describe the edge.", "The polarisations' onsets lie close together: their spread, from where one reaches 1 per μm to where all do, is 0.03 eV.", "Up to 8 eV, the mean ε₂, smoothed by 0.1 eV, has peaks of 15 at 1.9 eV and 11 at 3.0 eV.", "Light of 589 nm lies above the direct gap, so the index there is the real part of a complex one, which we haven't tested and which can change fast with the wavelength. The mean index doesn't rise from 656 nm to 486, where it is 3.87 and 2.64, so it has no Abbe number.", "Sunlight (AM1.5G) offers 33.5 mA/cm² above the band gap of 1.38 eV, of which a film 500 nm thick on a mirror, with no reflection at its front, absorbs 29.5 by direct transitions. With only the radiative loss of a perfect absorber with that gap, a film's efficiency would be 29.4%. That is as uncertain as the absorption near the edge.", "The shift exceeds the gap that it corrects, so the strength of the absorption near the edge is uncertain. Where that absorption is strong, the index is uncertain too, even at long wavelengths. In a magnet one shift for all transitions is crude, and those within an ion's own shell, which colour many such crystals, are missing.", "The remaining notes are on the crystal's structure and ground state.", "Without a U, the gap in r²SCAN of a compound with moments on an open d shell can be several times too narrow."]}, "run_times": {"this_property": ["HSE06 single point with band energies (28 atoms, 24 k-points, bands at 8 k-points, spin-polarised): 97 s on 16 vCPUs (AMD EPYC).", "r²SCAN single point with independent-particle optics (28 atoms, 384 k-points, 234 bands, k·p interpolation between the k-points, spin-polarised): 4.9 min on 16 vCPUs (AMD EPYC).", "r²SCAN single point with independent-particle optics (28 atoms, 384 k-points, 1 k-point for the optics, 32 empty bands, spin-polarised): 6.0 min on 16 vCPUs (AMD EPYC).", "Together these used 3.3 vCPU-hours."]}}